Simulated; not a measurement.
{"material": "amorphous Hf₄₂Al₃₄Ta₂₄ oxide", "family": "optical oxide films and glasses", "design": {"base": "Hf", "second": "Ta", "second_percent": 24, "third": "Al", "third_percent": 34, "fourth": null, "fourth_percent": 0}, "nominal_atomic_percent": {"Al": 11.53, "Hf": 14.24, "O": 66.1, "Ta": 8.14}, "method": "One cell of this glass, which learned potentials quenched from the melt and DFT then relaxed. One cell's values scatter about the glass's. Springs kept the hot anions from pairing. So fast a quench leaves more disorder than a real glass has, and the composition may really crystallise or unmix. VASP then calculated the cells in r²SCAN+rVV10 at one k-point, without spin. A cell counts as relaxed if no force is over 0.15 eV/Å. A learned potential proposes how the ions follow a strain or a field, and directions in which it slides are pinned. That can leave one cell's modulus a fifth too high. The moduli are Voigt's averages, an upper bound. Neighbours are counted within 1.32 times the cation's usual distance to its three nearest anions, and their means are over the cations. The mean bond length averages each kind of bond's median. The formation energy is from the elements' crystals and molecules, whose runs had their own cutoff and k-meshes, with no correction. The electrons' responses are plain r²SCAN's. The spectrum is of independent electrons on a finer mesh, with the empty bands raised by HSE06's shift. Tauc's line is fitted where α is 30,000 to 200,000 per cm, and no gap is given where it ends well below the cells' lowest transitions. The index is at 633 nm, from ε∞ in a finite field, with that spectrum's dispersion.", "check_against_measurements": {"summary": "Against measurements on dense films and bulk glasses of oxides and oxynitrides, this method's mean error, and its root-mean-square error in a change, were: density 1% low and 5% (45 cases); Young's modulus 18% low and 21% (29 cases); index 1% high and 3% (34 cases); dielectric constant κ 3% low and 37% (76 cases); Tauc gap 13% low and 23% (31 cases, and 1 with no value). Over amorphous materials of all sorts, they were 1% high and 2% for 50 bond lengths, and 1% high and 13% for 53 coordination numbers. No formation energy or thermal conductivity was compared.", "properties": {"density": {"bar": "met", "least_change_taken_as_resolved": "12%"}, "Young's modulus": {"bar": "missed, with an error in a change of 21% (23% among films), against a bar of 11% and 64% for predicting no change", "least_change_taken_as_resolved": "26%"}, "refractive index": {"bar": "missed, with an error in a change of 4.1% among films, against a bar of 3.5% and 19% for predicting no change", "least_change_taken_as_resolved": "7%"}, "dielectric constant κ": {"bar": "missed, with an error in a change of 37% (45% among films), against a bar of 15% and 90% for predicting no change", "least_change_taken_as_resolved": "57%"}, "Tauc gap": {"bar": "missed, with an error in a change of 23%, against a bar of 9% and 39% for predicting no change", "least_change_taken_as_resolved": "26%"}, "mean bond length": {"bar": "missed, with an error in a change of 2.7% among films, against a bar of 2% and 22% for predicting no change", "least_change_taken_as_resolved": "4%"}, "mean coordination number": {"bar": "missed, with an error in a change of 13% (15% among films), against a bar of 10% and 69% for predicting no change", "least_change_taken_as_resolved": "17%"}}}, "atoms_in_the_cell": {"Al": 12, "Hf": 14, "O": 66, "Ta": 8}, "density_g_per_cm3": 7.37, "youngs_modulus_gpa": 148.945, "mean_coordination": 5.794, "mean_bond_length_angstrom": 1.995, "formation_energy_ev_per_atom": -3.391, "bulk_modulus_gpa": 111.823, "shear_modulus_gpa": 58.272, "failures": [], "structure_from_the_learned_potential": {"cubic_cell_side_angstrom": 10.667, "positions_angstrom": {"Al": [[3.624, 7.637, 7.617], [6.854, 10.254, 5.925], [7.461, 3.847, 0.205], [7.055, 0.984, 8.778], [8.616, 1.691, 1.286], [6.02, 5.927, 7.49], [4.652, 4.476, 4.84], [9.346, 6.13, 10.266], [6.769, 10.188, 0.565], [9.033, 1.621, 4.314], [4.367, 9.068, 10.308], [7.505, 8.604, 8.718]], "Hf": [[2.15, 10.465, 8.241], [0.142, 6.623, 3.379], [4.952, 1.778, 0.773], [4.392, 5.085, 10.048], [7.568, 4.601, 3.364], [1.185, 7.545, 0.323], [4.647, 2.607, 7.892], [0.152, 7.721, 7.41], [8.283, 7.081, 5.586], [9.784, 9.473, 2.64], [10.284, 10.646, 6.068], [2.061, 9.037, 4.549], [10.224, 4.127, 5.597], [3.866, 6.86, 2.002]], "O": [[0.032, 0.457, 8.039], [6.931, 1.163, 1.19], [8.372, 0.348, 5.36], [1.038, 7.366, 4.998], [10.278, 6.427, 1.088], [6.807, 2.17, 7.389], [10.51, 1.892, 5.289], [9.852, 6.143, 6.651], [2.454, 5.984, 10.141], [5.232, 6.593, 0.447], [7.557, 5.718, 1.542], [7.452, 5.019, 6.724], [9.158, 7.915, 3.634], [0.939, 8.436, 2.535], [3.224, 3.426, 4.064], [9.334, 8.817, 8.61], [0.82, 4.667, 3.942], [9.158, 0.836, 2.743], [3.637, 8.325, 3.515], [4.918, 10.387, 0.673], [10.042, 1.33, 0.244], [5.394, 1.345, 9.355], [3.118, 8.274, 0.654], [3.884, 8.267, 5.978], [3.634, 4.719, 1.427], [1.22, 2.938, 1.834], [2.062, 6.791, 7.586], [6.598, 8.628, 5.223], [4.389, 1.543, 2.661], [5.89, 3.776, 3.796], [3.125, 1.343, 7.676], [6.799, 6.285, 4.373], [8.336, 3.378, 1.667], [1.466, 0.394, 10.089], [1.874, 6.188, 2.228], [10.295, 9.205, 0.648], [7.814, 2.463, 9.677], [6.164, 8.753, 10.122], [4.569, 3.003, 5.951], [2.865, 0.341, 4.75], [0.772, 3.595, 9.596], [6.968, 10.137, 7.705], [3.657, 9.144, 8.672], [5.717, 7.642, 2.623], [1.2, 4.319, 6.824], [3.287, 4.082, 8.568], [8.558, 3.243, 4.479], [9.462, 8.721, 6.173], [8.356, 4.812, 9.667], [7.152, 7.349, 7.486], [4.706, 6.625, 8.553], [0.079, 6.335, 9.181], [8.085, 7.35, 10.168], [0.285, 10.115, 4.236], [9.492, 3.29, 7.319], [1.0, 8.791, 9.247], [5.71, 3.696, 0.363], [3.115, 2.316, 0.03], [1.378, 9.454, 6.611], [9.225, 5.571, 4.339], [7.713, 9.114, 1.639], [8.068, 10.516, 9.91], [4.957, 5.875, 6.033], [4.068, 5.862, 3.804], [5.807, 4.38, 8.531], [5.619, 0.569, 5.171]], "Ta": [[1.598, 5.039, 8.467], [6.908, 7.403, 1.071], [10.115, 10.211, 9.722], [5.127, 7.455, 4.65], [4.207, 1.552, 4.502], [2.265, 4.254, 2.703], [7.87, 3.678, 8.001], [1.241, 2.222, 0.061]]}}, "structure_relaxed_by_dft": {"cubic_cell_side_angstrom": 10.627, "positions_angstrom": {"Al": [[3.634, 7.597, 7.594], [6.838, 10.223, 5.905], [7.438, 3.946, 0.288], [7.051, 0.968, 8.796], [8.563, 1.695, 1.135], [6.009, 5.882, 7.484], [4.628, 4.461, 4.854], [9.332, 6.124, 10.217], [6.708, 10.154, 0.614], [8.991, 1.605, 4.197], [4.335, 9.037, 10.278], [7.49, 8.557, 8.691]], "Hf": [[2.167, 10.425, 8.17], [0.129, 6.588, 3.368], [4.925, 1.79, 0.792], [4.341, 5.034, 10.033], [7.517, 4.558, 3.356], [1.186, 7.509, 0.289], [4.661, 2.585, 7.894], [0.158, 7.712, 7.333], [8.249, 7.056, 5.558], [9.727, 9.434, 2.618], [10.226, 0.011, 6.027], [2.022, 9.013, 4.498], [10.162, 4.063, 5.559], [3.826, 6.832, 2.003]], "O": [[0.041, 0.467, 7.997], [6.866, 1.164, 1.238], [8.328, 0.357, 5.278], [1.004, 7.349, 5.011], [10.222, 6.415, 1.097], [6.81, 2.138, 7.416], [10.46, 1.906, 5.198], [9.805, 6.126, 6.638], [2.445, 5.952, 10.105], [5.178, 6.579, 0.436], [7.465, 5.62, 1.461], [7.439, 4.97, 6.723], [9.103, 7.871, 3.626], [0.937, 8.399, 2.556], [3.18, 3.418, 4.149], [9.304, 8.796, 8.577], [0.794, 4.643, 3.924], [9.124, 0.828, 2.625], [3.627, 8.294, 3.497], [4.863, 10.338, 0.714], [10.055, 1.342, 0.184], [5.386, 1.297, 9.355], [3.082, 8.246, 0.649], [3.874, 8.25, 5.966], [3.632, 4.691, 1.449], [1.273, 2.897, 1.822], [2.069, 6.772, 7.535], [6.58, 8.597, 5.206], [4.288, 1.563, 2.659], [5.829, 3.743, 3.766], [3.152, 1.333, 7.592], [6.76, 6.24, 4.362], [8.337, 3.35, 1.689], [1.537, 0.408, 10.027], [1.857, 6.154, 2.222], [10.293, 9.165, 0.643], [7.798, 2.448, 9.743], [6.14, 8.729, 10.098], [4.616, 2.992, 5.961], [2.819, 0.335, 4.746], [0.774, 3.621, 9.553], [6.989, 10.101, 7.69], [3.661, 9.107, 8.634], [5.703, 7.594, 2.619], [1.194, 4.28, 6.754], [3.286, 4.1, 8.472], [8.468, 3.202, 4.478], [9.403, 8.716, 6.14], [8.375, 4.787, 9.643], [7.12, 7.313, 7.46], [4.698, 6.584, 8.539], [0.099, 6.345, 9.144], [8.049, 7.312, 10.114], [0.248, 10.092, 4.197], [9.476, 3.229, 7.307], [1.019, 8.774, 9.183], [5.695, 3.69, 0.391], [3.157, 2.419, 10.553], [1.356, 9.444, 6.551], [9.172, 5.528, 4.32], [7.674, 9.063, 1.647], [8.057, 10.493, 9.944], [4.939, 5.851, 6.031], [4.026, 5.83, 3.805], [5.805, 4.351, 8.54], [5.573, 0.551, 5.172]], "Ta": [[1.592, 5.025, 8.385], [6.856, 7.367, 1.049], [10.114, 10.181, 9.678], [5.096, 7.431, 4.645], [4.165, 1.557, 4.515], [2.27, 4.229, 2.731], [7.87, 3.652, 8.022], [1.271, 2.236, 0.032]]}}, "run_times": ["melt and quench on the learned potential PET-MAD-S 1.6 (with VASP's single points, to correct its pressure), 6 runs (100 to 103 atoms): 6,403 to 7,068 s each on 4 vCPUs (AMD EPYC).", "r²SCAN+rVV10 relaxation in VASP, 6 runs (100 to 103 atoms): 319 to 716 s each on 16 vCPUs (AMD EPYC, Intel Xeon).", "r²SCAN response to a field in VASP, 4 runs (100 to 103 atoms): 812 to 1,871 s each on 16 vCPUs (AMD EPYC, Intel Xeon).", "r²SCAN+rVV10 force constants in VASP, 4 runs (100 to 103 atoms): 735 to 904 s each on 16 vCPUs (AMD EPYC).", "r²SCAN+rVV10 elastic constants in VASP, 5 runs (100 to 103 atoms): 893 to 1,681 s each on 16 vCPUs (AMD EPYC).", "HSE06 levels in VASP, 4 runs (100 to 103 atoms): 179 to 227 s each on 16 vCPUs (AMD EPYC, Intel Xeon).", "r²SCAN optical spectrum in VASP, 4 runs (100 to 103 atoms): 472 to 855 s each on 16 vCPUs (AMD EPYC, Intel Xeon).", "r²SCAN+rVV10 elastic constants in VASP, with no result: 993 s on 16 vCPUs (AMD EPYC)."]}